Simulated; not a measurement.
{"formula": "CsI", "space_group": "Pm-3m", "property": "the elastic constants, and the bulk, shear and Young's moduli", "method": {"name": "small strains, starting from the crystal as relaxed in BLYP", "program": "our DFT code", "run_in": "BLYP", "as_run": ["Our DFT code strained the relaxed crystal, in BLYP."], "in_general": "The cell is strained slightly along each independent direction, its atoms are relaxed, and the elastic constants are read from the stresses, in the ground state's own method and magnetic order. The moduli are Hill's means for a dense polycrystal at 0 K. They say how a perfect crystal gives at first, and nothing of when it yields or breaks. Our DFT code, VASP or ABINIT gives the forces and stresses, and our own scripts fit the constants to them. Outside our DFT code they also relax the atoms, and they correct VASP's stress for its cutoff."}, "notes": ["Our DFT code strained the relaxed crystal, in BLYP."], "caution": "Some of these results are doubtful; see the notes after them.", "values": {"bulk_modulus_in_GPa": 8, "shear_modulus_in_GPa": 4, "Young's_modulus_in_GPa": 9}, "structure": {"cell": {"a": 4.822}, "sites": [["Cs", "1a", 0, 0, 0], ["I", "1b", 0.5, 0.5, 0.5]], "relaxed_in": "BLYP", "starting_structure": "a measured one from the Crystallography Open Database"}, "notes_on_the_results": {"notes": ["Elastic constants in GPa (atoms relaxed under strains of about 1%): C₁₁ = 18.6, C₁₂ = 2.5, C₄₄ = 1.9.", "A polycrystal, by Hill's mean: bulk modulus 7.9 GPa, shear modulus 3.5 GPa, Young's modulus 9.2 GPa, Poisson's ratio 0.30. The crystal is so anisotropic that the mean is only a rough guide, since Reuss's and Voigt's bounds put the shear modulus between 2.7 and 4.3 GPa."]}, "run_times": {"this_calculation": ["Our DFT code, BLYP relaxation in a fixed cell for the elastic constants, 2 runs (2 atoms, 256 k-points, 1 step): 2 s each on 4 vCPUs (Intel Xeon)."]}}